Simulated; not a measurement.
{"formula": "KPbB5O9", "space_group": "P2_1/c", "property": "band gap", "method": {"name": "HSE06, without phonons or spin–orbit coupling, but for the values that name the coupling", "program": "dft", "known_error": "In our tests on 56 compounds of Tl, Pb or Bi, HSE06 without spin–orbit coupling missed the measured gap by 0.5 eV on average, and was usually too wide."}, "notes": ["HSE06's band edges were sought on its k-mesh, at points where the ground state's bands lie at or near their edges, and where its own levels pointed to a narrower gap. So a place that symmetry doesn't fix is usually taken from those bands, and is only rough.", "The change that spin–orbit coupling makes to the gap is from HSE06 made self-consistent with it.", "HSE06's band edges weren't searched for again with the coupling, so its gap with that may really be narrower.", "In our tests on 16 gaps under 4 eV, HSE06 with the coupling was 0.2 eV narrower than measured on average, and it can be 1 eV narrower in an ionic crystal.", "Coordinates of k are in the reciprocal axes of the conventional cell."], "caution": "The crystal's structure or ground state is in some doubt; see the notes after the results.", "values": {"band_gap_eV": 5.96, "gap_type": "indirect", "valence_top_at": "near k = (0.41, 0, −0.47)", "conduction_bottom_at": "Γ", "least_direct_gap_eV": 6.01, "least_direct_gap_at": "near k = (0.25, 0, −0.25)", "band_gap_with_spin_orbit_eV": 5.42, "gap_type_with_spin_orbit": "direct, or nearly so", "least_direct_gap_with_spin_orbit_eV": 5.42}, "structure": {"cell": {"a": 6.736, "b": 8.43, "c": 13.728, "beta": 94.61}, "sites": [["K", "4e", 0.0149, 0.1489, 0.0972], ["Pb", "4e", 0.4081, 0.0189, 0.7313], ["B", "4e", 0.0257, 0.7087, 0.6839], ["B", "4e", 0.115, 0.0175, 0.311], ["B", "4e", 0.3189, 0.23, 0.3949], ["B", "4e", 0.3213, 0.6833, 0.5739], ["B", "4e", 0.4606, 0.1731, 0.0589], ["O", "4e", 0.0455, 0.6176, 0.2062], ["O", "4e", 0.1188, 0.6298, 0.7708], ["O", "4e", 0.1309, 0.6692, 0.5969], ["O", "4e", 0.1824, 0.1659, 0.8368], ["O", "4e", 0.2791, 0.0633, 0.3691], ["O", "4e", 0.3151, 0.2466, -0.0006], ["O", "4e", 0.356, 0.6432, 0.4791], ["O", "4e", 0.4295, 0.1334, 0.1513], ["O", "4e", 0.4748, 0.736, 0.6374]], "relaxed_in": "r²SCAN", "starting_structure": "a calculated one from the Materials Cloud three-dimensional crystals database, as copied in the data set Massive Atomic Diversity"}, "ground_state": {"method": "r²SCAN", "program": "dft", "energy_above_hull_meV_per_atom": 0, "band_gap_eV": 5.07, "band_gap_with_spin_orbit_eV": 4.52, "magnetic_order": "none"}, "notes_on_the_results": {"notes": ["The remaining notes are on the crystal's structure and ground state.", "The ground state's band edges weren't searched for again with spin–orbit coupling, so its gap with that may be too wide."]}, "run_times": {"this_property": ["HSE06 single point with band energies (64 atoms, 8 k-points, bands at 8 k-points): 52 s on 32 vCPUs (Intel Xeon).", "HSE06 single point with band energies (64 atoms, 6 k-points, bands at 3 k-points): 70 s on 16 vCPUs (Intel Xeon).", "HSE06+SOC single point with band energies (64 atoms, 6 k-points, bands at 3 k-points): 5.3 min on 32 vCPUs (Intel Xeon).", "Together these used 3.6 vCPU-hours."]}}